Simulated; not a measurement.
{"formula": "Ag3OsI2Br6", "space_group": "C2/m", "property": "Bader charges", "method": {"name": "r²SCAN+rVV10, with Bader's analysis of the density", "program": "our DFT code", "known_error": "In our tests on over 100 crystals, our DFT code's and VASP's mean charges of an element differed by 0.01 e in the median, and by about 0.3 e at most, in perchlorates, where our DFT code's match a calculation with all the electrons."}, "notes": ["A Bader charge is not an oxidation state: in a salt it's usually smaller, and in an alloy it also counts how the atoms share the space.", "Our own script averages the atoms' charges, and gives any maximum of the density on a bond between two like atoms of a non-metal or metalloid to those atoms.", "Electrons between the atoms, as in an electride, count as an atom's unless the density has a maximum there.", "The values leave out spin–orbit coupling.", "The remaining notes are on the crystal's structure and ground state.", "Without a U, r²SCAN+rVV10 can turn an insulating oxide or halide with moments into a metal.", "The magnetic orders were compared without spin–orbit coupling, which is strong on Os, and can change which is lowest.", "r²SCAN+rVV10 can give a metal moments that are too large, or that the real one lacks, and can choose the wrong order."], "values": {"mean_charges_e": {"Ag": 0.49, "Os": 1.14, "I": -0.25, "Br": -0.35}, "mean_basin_volumes_Å3": {"Ag": 20.3, "Os": 15.3, "I": 40.4, "Br": 30.2}}, "structure": {"cell": {"a": 14.54, "b": 7.685, "c": 6.064, "beta": 92.84}, "sites": [["Ag", "2a", 0, 0, 0], ["Ag", "4f", 0.25, 0.25, 0.5], ["Os", "2d", 0, 0.5, 0.5], ["I", "4i", 0.1812, 0, 0.1994], ["Br", "4i", 0.3668, 0, 0.7394], ["Br", "8j", 0.0769, 0.2709, 0.7298]], "relaxed_in": "r²SCAN+rVV10", "starting_structure": "a calculated one from the Alexandria database"}, "ground_state": {"method": "r²SCAN+rVV10", "program": "our DFT code", "energy_above_hull_meV_per_atom": 7, "magnetic_order": "antiferromagnetic"}, "notes_on_the_results": {"notes": ["The remaining notes are on the crystal's structure and ground state.", "Spin–orbit coupling takes the ground state's density of states at the Fermi level from 0.20 to 0.33 per eV per atom."]}, "run_times": {"this_property": ["Our DFT code, r²SCAN+rVV10 single point with Bader charges (24 atoms, 144 k-points, spin-polarised): 4.2 min on 16 vCPUs (Intel Xeon)."]}}